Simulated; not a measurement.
{"formula": "Mn", "space_group": "I4/mmm", "property": "optical response and colour of a metal", "method": {"name": "r²SCAN", "program": "dft", "known_error": "In our tests on 21 metals, its reflectance near 633 nm missed the measured one by 4 percentage points in the median, but by 19 to 28 in copper, TiN and AuAl₂, and in an earlier test by 38 in VN."}, "notes": ["The spectrum is that of independent particles, without local fields or spin–orbit coupling. The free electrons' damping isn't calculated, but taken as 0.1 eV. The transitions between bands are smeared by 0.1 eV, and their lifetimes, which would smooth peaks and dips, are left out.", "A reflectance is a flat surface's at normal incidence, and the colour is that of its mirror reflection in daylight. They and ε are means over polarisations. The film is free-standing and has that mean ε, and the sunlight is AM1.5G. The sphere is far smaller than the wavelength, and a value for a range is a mean over photon energy. The dip is the lowest clear local minimum from 390 to 750 nm, and its place is only rough.", "These are the figures of the magnetic order that is given, and can change much with that order. The plasma energy and colour can be far off if the moments are false.", "The lowest plasmon is taken as the first energy at which ε₁ rises through zero with an ε₂ under 2, or under 5 if that zero is sharp. The strongest peak of energy loss can lie far higher.", "The remaining notes are on the crystal's structure and ground state.", "r²SCAN can give a metal moments that are too large, or that the real one lacks, and can choose the wrong order.", "r²SCAN's large moments on Mn made several metals' volumes over 5% too large in our tests."], "structure": {"cell": {"a": 3.092, "c": 3.122}, "sites": [["Mn", "2a", 0, 0, 0]], "relaxed_in": "r²SCAN", "starting_structure": "a calculated one from the Alexandria database"}, "values": {"unscreened_plasma_energy_of_free_electrons_eV": 5.94, "lowest_plasmon_eV": 6.32, "interband_onset_eV": null, "reflectance_percent": {"450 nm": 30, "550 nm": 36, "633 nm": 33, "650 nm": 32}, "permittivity_at_633_nm": {"ε1": 3.5, "ε2": 8.1}, "dip_in_reflectance": {"wavelength_nm": 400, "reflectance_percent": 29}, "interband_ε2": {"0.5 eV": 9.5, "0.75 eV": 4.7, "1 eV": 2.9, "1.25 eV": 4.4, "1.5 eV": 5.1, "2 eV": 8.1, "3 eV": 6.6, "5 eV": 10}, "colour_CIELAB": {"L*": 66, "a*": -4, "b*": 6, "C*": 7}, "sunlight_absorbed_by_an_opaque_piece_percent": 47, "daylight_through_a_10_nm_film_percent": 44, "absorption_of_a_small_sphere_in_water_um2_per_um3": {"400 to 700 nm": 18, "700 to 1350 nm": 14}, "mean_interband_ε2_from_800_to_2500_nm": 4.7}, "ground_state": {"method": "r²SCAN", "program": "dft", "energy_above_hull_meV_per_atom": 0, "magnetic_order": "antiferromagnetic"}, "notes_on_the_results": {"notes": ["The mean ε₁ first rises through zero at 1.70 eV, but with an ε₂ of 6.2 that is too damped to count as a plasmon. The lowest zero that is sharp, or has little loss, is the plasmon at 6.32 eV. By axis, the lowest plasmons are: 6.33 eV (a zero at 1.70 eV is too damped) across c and 6.30 eV (a zero at 1.71 eV is too damped) along c.", "Up to 8 eV, the mean ε₂ of the transitions between bands has local peaks of 9.1 at 2.2 eV, 22 at 4.0 eV and 6.7 at 7.1 eV. It is already over 1 at 0.3 eV, the lowest energy that is looked at, so no onset is given. A clear window, in which it stays under 1 just above the plasmon, is looked for only where the plasmon lies under 5 eV.", "Between 0.5 and 5 eV, a small sphere of it in water absorbs with its most prominent peak at 1.55 eV, where its cross-section for each volume is 27 μm² per μm³ and ε is −3.0 + 6.1i. By 5 eV that cross-section has risen further, to 50. The sphere's plasmon needs ε₁ near −3.5 and a small ε₂.", "The remaining notes are on the crystal's structure and ground state.", "The crystal's structure is within 0.1 Å of space group Im-3m.", "The crystal's relaxation began in space group Imma with 8 atoms in the primitive cell, and ended within 0.03 Å of the higher symmetry of space group I4/mmm."]}, "run_times": {"this_property": ["r²SCAN single point with independent-particle optics (2 atoms, 6,750 k-points, 36 bands, k·p interpolation between the k-points, spin-polarised): 91 s on 4 vCPUs (Intel Xeon)."]}}